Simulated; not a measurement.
{"formula": "Ba3SrSb2O9", "space_group": "P-3m1", "property": "band gap under pressure", "method": {"name": "r²SCAN, from cells of slightly less and more volume with the shape and atoms relaxed, at 0 K", "program": "dft", "known_error": "In our tests of r²SCAN on nine mostly stiff crystals without moments, the gap's dE/d ln V was on average 1.0 eV from the measured one and its dE/dP 7 meV per GPa, though a soft crystal's error per GPa can be many times that."}, "notes": ["The slopes leave out spin–orbit coupling, which can change them.", "The remaining notes are on the crystal's structure and ground state.", "The gap in r²SCAN is typically 20 to 30% too narrow, by our tests."], "caution": "The crystal's structure or ground state is in some doubt; see the notes after the results.", "values": {"gap_slope_with_pressure_meV_per_GPa": 66.4, "gap_slope_with_log_volume_eV": -7.57, "least_direct_gap_slope_with_log_volume_eV": -7.23, "hydrostatic_bulk_modulus_GPa": 114}, "structure": {"cell": {"a": 5.961, "c": 7.471}, "sites": [["Ba", "1a", 0, 0, 0], ["Ba", "2d", "1/3", "2/3", 0.3303], ["Sr", "1b", 0, 0, 0.5], ["Sb", "2d", "1/3", "2/3", 0.8395], ["O", "3e", 0.5, 0, 0], ["O", "6i", 0.1775, 0.8225, 0.6974]], "relaxed_in": "r²SCAN", "starting_structure": "a calculated one from the Alexandria database"}, "ground_state": {"method": "r²SCAN", "program": "dft", "energy_above_hull_meV_per_atom": 24, "band_gap_eV": 1.83, "band_gap_with_spin_orbit_eV": 1.82, "magnetic_order": "none"}, "notes_on_the_results": {"notes": ["With 2% less and more volume (steps of 0.02 in ln V), and the shape and atoms relaxed, the pressure changes by +2.42 and −2.13 GPa, which is a bulk modulus of 114 GPa. Each 1% of volume changes a by 0.30% and c by 0.41%.", "The r²SCAN gap changes by +156 meV when squeezed and by −147 meV when stretched, so dE/d ln V is −7.57 eV and dE/dP is 66.4 meV per GPa.", "The least direct gap changes by +149 meV when squeezed and by −140 meV when stretched, so its dE/d ln V is −7.23 eV and its dE/dP is 63.5 meV per GPa.", "The remaining notes are on the crystal's structure and ground state.", "The crystal lies 24 meV per atom above another structure of this formula, a measured one (COD 2104083) in space group P-1."]}, "run_times": {"this_property": ["r²SCAN relaxation in a fixed cell, 7 runs (15 atoms, 240 k-points): from 8 s (1 step) to 15 s (5 steps) on 16 vCPUs (AMD EPYC), summing to 78 s.", "r²SCAN single point with band energies, 3 runs (15 atoms, bands at 36 k-points): from 11 s to 13 s (both of those: 48 k-points) on 4 vCPUs (AMD EPYC), summing to 36 s.", "Together these used 23 vCPU-minutes."]}}